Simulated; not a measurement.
{"formula": "AcMgAgP2", "space_group": "P3m1", "property": "elastic stiffness", "method": {"name": "r²SCAN, from the stresses under strains of about 1% with the atoms relaxed, at 0 K", "program": "dft", "known_error": "In our tests of r²SCAN on semiconductors and insulators without moments, the bulk modulus was typically 6% from the measured one (167 crystals), and the shear modulus 4%, mostly too high (57)."}, "notes": ["The constants are the independent ones, in Voigt's notation, with x along a and y in the plane of a and b.", "The first three moduli are a polycrystal's, as Hill's means of Reuss's and Voigt's bounds, and they give the sound speeds and the Debye temperature. The hydrostatic bulk modulus is a single crystal's, in the limit of zero pressure. The minimum conductivity is Cahill's estimate of what vibrations alone would carry in the same solid fully disordered, at high temperature, and isn't the crystal's.", "An elastically stable crystal can still have unstable vibrations.", "The values leave out spin–orbit coupling."], "values": {"bulk_modulus_GPa": 71.8, "shear_modulus_GPa": 42.5, "young_modulus_GPa": 106, "poisson_ratio": 0.25, "elastically_stable": true, "elastic_constants_GPa": {"C11": 131, "C12": 37.1, "C13": 43.5, "C33": 136, "C44": 38.1, "C14": 5.4}, "density_g_per_cm3": 5.96, "hydrostatic_bulk_modulus_GPa": 71.8, "bulk_modulus_bounds_GPa": [71.8, 71.9], "shear_modulus_bounds_GPa": [42.0, 43.0], "universal_anisotropy_index": 0.12, "bulk_over_shear_modulus": 1.69, "young_moduli_along_x_y_z_GPa": [112, 112, 114], "linear_compressibilities_along_x_y_z_per_TPa": [4.84, 4.84, 4.24], "longitudinal_sound_speed_km_per_s": 4.64, "transverse_sound_speed_km_per_s": 2.67, "mean_sound_speed_km_per_s": 2.96, "debye_temperature_K": 308, "minimum_lattice_thermal_conductivity_W_per_m_K": 0.68}, "structure": {"cell": {"a": 4.348, "c": 7.166}, "sites": [["Ac", "1a", 0, 0, 0], ["Mg", "1b", "1/3", "2/3", 0.4037], ["Ag", "1c", "2/3", "1/3", 0.6499], ["P", "1b", "1/3", "2/3", 0.7619], ["P", "1c", "2/3", "1/3", 0.2733]], "relaxed_in": "r²SCAN", "starting_structure": "a calculated one, made by putting other elements into a structure from the Materials Project or the Crystallography Open Database and relaxing it with the learned potential PET-OMat"}, "ground_state": {"method": "r²SCAN", "program": "dft", "energy_above_hull_meV_per_atom": 0, "magnetic_order": "none"}, "notes_on_the_results": {"notes": ["The remaining notes are on the crystal's structure and ground state.", "At its size, the gap in r²SCAN is typically 20 to 40% too narrow, by our tests, and can be under half the real one."]}, "run_times": {"this_property": ["r²SCAN relaxation in a fixed cell for the elastic constants, 5 runs (5 atoms, 196 k-points): from 30 s (3 steps) to 1.7 min (4 steps) on 4 vCPUs, summing to 5.1 min."]}}